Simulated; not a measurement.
{"formula": "SrCr(PO4)2", "space_group": "P-1", "property": "orbital make-up of the electronic states", "method": {"name": "r²SCAN+U (U = 1 eV on Cr), with Löwdin's projections of the states", "program": "our DFT code", "known_error": "In our tests on eleven compounds of Cr to Ni, VASP's U, which acts on other orbitals than our DFT code's, gave the d states 1 to 9 points more of the valence edge, in one made the lowest empty state another band's, and moved the d states' centre up by up to 0.4 eV and the anion's p down by up to 0.6 in the five where those were compared, while another choice of orbitals often changes a share by 10 to 60% of itself."}, "notes": ["Our DFT code projects the states on free atoms' orbitals, made orthogonal by Löwdin's method, and our own script averages over energy, so counts and shares are approximate.", "A shell's centre is the mean energy of the middle 80% of its filled states, over all its element's atoms, and its marks are the means around their 10% and 90% points. Its count includes its share of the bonds, so a formally empty shell has one too.", "What a shell has below the lowest energy that is counted, as in the 2s bands of N, O and F, is left out, so its count can be short.", "Energies are from the valence-band top, and states are counted down to −12 eV. A shell may have gaps between its marks, so its centre is a mean and needn't be a level. Weight in a distant band can pull a mark far out, and the centre too.", "The U lowers the filled states of the shell that it acts on and raises the empty ones, so these figures depend on its size.", "The shares of the highest filled and the lowest empty state are means over any states that are degenerate with them. Those within 0.3 eV can differ, since a flatter band nearby can outweigh that state.", "The rest of the states lies in shells that aren't named, such as most elements' outer s, or in no orbital, as between the atoms. Most metals' empty p shells aren't projected on, so their neighbours' counts and shares take in part of that weight.", "The empty d shell of Sr is projected on for the shares, and not for the counts.", "The d shell of Sr is wide enough to take in part of the neighbours' states, so its weight in the filled states can be too high.", "The remaining notes are on the crystal's structure and ground state.", "r²SCAN+U can choose the wrong magnetic order, or give one to a crystal that really has none."], "caution": "The crystal's structure or ground state is in some doubt; see the notes after the results.", "structure": {"cell": {"a": 5.379, "b": 6.861, "c": 9.007, "alpha": 107.97, "beta": 99.97, "gamma": 99.24}, "sites": [["Sr", "2i", 0.2836, 0.2519, 0.0391], ["Cr", "2i", 0.3554, 0.6526, 0.4291], ["P", "2i", 0.1337, 0.4576, 0.6927], ["P", "2i", 0.3885, 0.9603, 0.2425], ["O", "2i", 0.0424, 0.7559, 0.4233], ["O", "2i", 0.084, 0.4115, 0.3085], ["O", "2i", 0.127, 0.9376, 0.1392], ["O", "2i", 0.2518, 0.4845, 0.8638], ["O", "2i", 0.4141, 0.7441, 0.2668], ["O", "2i", 0.358, 0.5235, 0.6138], ["O", "2i", 0.398, -0.0274, 0.8316], ["O", "2i", 0.4215, 0.1249, 0.4124]], "relaxed_in": "r²SCAN+U (U = 1 eV on Cr)", "starting_structure": "a calculated one from the Materials Project"}, "values": {"filled_shells": {"Cr 3d": {"electrons_per_atom": 4.0, "centre_eV": -3.33, "lower_mark_eV": -6.8, "upper_mark_eV": -0.7}, "P 3p": {"electrons_per_atom": 1.0, "centre_eV": -5.41, "lower_mark_eV": -7.1, "upper_mark_eV": -2.5}, "O 2p": {"electrons_per_atom": 5.0, "centre_eV": -3.26, "lower_mark_eV": -6.7, "upper_mark_eV": -0.9}}, "shares_within_0.3_eV_of_the_valence_band_top_percent": {"O 2p": 86, "Cr 3d": 11, "Sr 4d": 1, "the rest": 2}, "shares_within_0.3_eV_of_the_conduction_band_bottom_percent": {"Cr 3d": 53, "O 2p": 42, "P 3p": 1, "the rest": 3}, "shares_of_the_highest_filled_state_percent": {"O 2p": 89, "Cr 3d": 9, "the rest": 2}, "shares_of_the_lowest_empty_state_percent": {"Cr 3d": 56, "O 2p": 38, "P 3p": 2, "the rest": 4}, "other_spins_edge_below_the_valence_band_top_eV": 0.18, "other_spins_edge_above_the_conduction_band_bottom_eV": 1.91, "top_and_bottom_have_opposite_spins": false}, "ground_state": {"method": "r²SCAN+U", "program": "our DFT code", "energy_above_hull_meV_per_atom": 113, "magnetic_order": "ferromagnetic", "kind_of_order_is_decided_in_this_method": false}, "notes_on_the_results": {"notes": ["The remaining notes are on the crystal's structure and ground state.", "The crystal's relaxation moved far from the starting structure.", "Another structure of this formula, one from OQMD in space group C2/m, lies 103 meV per atom below the crystal.", "The magnetic order is undecided, since the lowest states are too close to rank with confidence.", "The gap depends on the order: in r²SCAN+U and on the same k-points, another state, with opposed spins and no net moment, has a gap that is 0.05 eV wider.", "The electrons with a U may settle in several states, and this is the lowest that a search found in this cell.", "In our tests on oxides of tetravalent or pentavalent Cr, so narrow a gap in r²SCAN with a U was typically a quarter of HSE06's. So it may be several times too narrow, though the only one that we could set against measurement was too wide."]}, "run_times": {"this_property": ["Our DFT code, r²SCAN+U single point with density of states, 2 runs (24 atoms, 120 k-points, 693-point k-mesh for the density of states, spin-polarised): 3.4 to 7.0 min each on 16 vCPUs.", "Of these, the runs added for the analysis of the shells (methods run: r²SCAN+U) used 55 vCPU-minutes.", "Of these, the runs added for the analysis of the band edges (methods run: r²SCAN+U) used 1.9 vCPU-hours.", "A calculation may also rest on runs that weren't added for it."]}}